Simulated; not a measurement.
{"series": "La on Pb's site in different crystals", "what_changes": "the host, in order of its band gap", "about": "These values are gathered from the members' own records, and the series may have further members that aren't given here. A pair of members is compared in the methods that have both. The methods disagree on it if two put it in opposite orders, each by more than any stated margin, and it's otherwise too close to tell if one is within that margin. Signs are counted likewise. A percentage is null where the mean size is within the margin. Agreement between methods doesn't show that they're right.", "quantities": [{"quantity": "the donor level, at which it stops being positive, in eV below the conduction-band bottom", "methods_and_checks": ["Each member is one guest atom in a supercell at one k-point, corrected for the cell's size, and usually by a larger cell in r²SCAN, which in narrow gaps has four. With VASP its structures were searched for in PBEsol and relaxed in r²SCAN, with rVV10 where that is named. The hybrids HSE06 and DD-RSH-CAM, in our DFT code, start mainly from those and from each other's, and r²SCAN's levels are set against HSE06's band edges, so the three aren't independent. Spin–orbit coupling is left out. Where an element has several sites, members may be on different ones. A value that isn't settled is left out, and the members' own records have further doubts. On 104 measured levels r²SCAN was 14% of the gap off on average, which passed our mark. It missed on 3d metals on a site and in Ge. On 105 measured levels HSE06 was 13% of the gap off on average, which passed our mark. It missed on 3d metals on a site, on interstitials and in Ge. On 98 measured levels DD-RSH-CAM was 16% of the gap off on average, which passed our mark. It missed on 3d metals on a site, on interstitials, in Ge, on single acceptors, on interstitial hydrogen and on 3d metals. The tests of the method as it's run here weren't blind: the calculation, and our rules for which values count, were refined after results on those cases had been seen, though nothing was fitted to them. In earlier blind tests against measurement, all three passed our mark on hydrogen and missed it on single donors, and r²SCAN passed it on 3d metals and missed it on single acceptors. A level in the gap is never negative, so the tally of signs says nothing here."], "members": [{"member": "PbSe (Fm-3m)", "note": "A hydrogen-like model gives it in each method.", "r²SCAN+rVV10": 0.0, "HSE06": 0.0, "DD-RSH-CAM": 0.0}, {"member": "PbS (Fm-3m)", "note": "A hydrogen-like model gives it in each method.", "r²SCAN+rVV10": 0.0, "HSE06": 0.0, "DD-RSH-CAM": 0.0}, {"member": "Pb2ZrTiO6 (R3m)", "note": "It isn't settled in r²SCAN.", "HSE06": 0.62, "DD-RSH-CAM": 1.1}], "agreement": {"margin": 0.05, "all methods": {"on_each_member's_sign": {"agree": 1, "disagree": 0, "too_close_to_tell": 2}, "on_each_pair's_order": {"agree": 2, "disagree": 0, "too_close_to_tell": 1}}, "DD-RSH-CAM against HSE06": {"on_each_member's_sign": {"agree": 1, "disagree": 0, "too_close_to_tell": 2}, "on_each_pair's_order": {"agree": 2, "disagree": 0, "too_close_to_tell": 1}, "mean_difference": 0.16, "mean_absolute_difference_as_percent_of_the_mean_size": 77.4, "mean_absolute_difference_in_changes_between_members_as_percent_of_their_mean_size": 77.4}, "r²SCAN+rVV10 against HSE06": {"on_each_member's_sign": {"agree": 0, "disagree": 0, "too_close_to_tell": 2}, "on_each_pair's_order": {"agree": 0, "disagree": 0, "too_close_to_tell": 1}, "mean_difference": 0.0, "mean_absolute_difference_as_percent_of_the_mean_size": null, "mean_absolute_difference_in_changes_between_members_as_percent_of_their_mean_size": null}}}, {"quantity": "formation energy from the elements at 0 K, with the Fermi level in mid-gap, in eV", "methods_and_checks": ["The guest comes from its element at 0 K, and any atom that it replaces returns to its own, so no compound limits their chemical potentials. The Fermi level is in the middle of HSE06's gap, and each method has its own lowest charge there. The elements have r²SCAN's structures and magnetic orders in each method, but for weak moments and moves worth under 0.05 eV, and any change that r²SCAN found in a larger supercell is added in each. Unless it's noted otherwise, the r²SCAN and rev-vdW-DF2 values are VASP's, shifted by our DFT code's difference from it on single points in r²SCAN. The HSE06 value comes from the same code and supercells as its levels, with no dispersion forces. The rev-vdW-DF2 value comes from single points in VASP on r²SCAN's structures and spins, at each charge within 0.5 eV of the lowest in r²SCAN. HSE06's and rev-vdW-DF2's formation energies haven't been checked against measurements."], "members": [{"member": "PbSe (Fm-3m)", "note": "HSE06's value rests on elemental La, and a hybrid is poorly suited to a metal with partly filled d bands.", "r²SCAN+rVV10": -4.04, "HSE06": -4.11, "rev-vdW-DF2": -3.62}, {"member": "PbS (Fm-3m)", "note": "HSE06's value rests on elemental La, and a hybrid is poorly suited to a metal with partly filled d bands.", "r²SCAN+rVV10": -4.41, "HSE06": -4.52, "rev-vdW-DF2": -4.0}, {"member": "Pb2ZrTiO6 (R3m)", "note": "HSE06's value rests on elemental La, and a hybrid is poorly suited to a metal with partly filled d bands.", "r²SCAN": -6.11, "HSE06": -6.23, "rev-vdW-DF2": -5.76}], "agreement": {"margin": 0.1, "all methods": {"on_each_member's_sign": {"agree": 3, "disagree": 0}, "on_each_pair's_order": {"agree": 3, "disagree": 0}}, "rev-vdW-DF2 against HSE06": {"on_each_member's_sign": {"agree": 3, "disagree": 0}, "on_each_pair's_order": {"agree": 3, "disagree": 0}, "mean_difference": 0.493, "mean_absolute_difference_as_percent_of_the_mean_size": 10.0, "mean_absolute_difference_in_changes_between_members_as_percent_of_their_mean_size": 2.4}, "r²SCAN+rVV10 against HSE06": {"on_each_member's_sign": {"agree": 2, "disagree": 0}, "on_each_pair's_order": {"agree": 1, "disagree": 0}, "mean_difference": 0.09, "mean_absolute_difference_as_percent_of_the_mean_size": 2.1, "mean_absolute_difference_in_changes_between_members_as_percent_of_their_mean_size": 9.8}}}]}